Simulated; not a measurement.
{"formula": "NiS", "space_group": "R3m", "property": "magnetic ordering temperature, exchange couplings and magnons", "method": {"name": "r²SCAN linear response, with a classical Monte Carlo", "program": "The DFT code and UppASD 6.0.2"}, "notes": ["The spins are turned slightly, with all the electrons free to relax, and the energy is mapped on E = −Σ J e·e over pairs of unit vectors, so a positive J favours parallel spins.", "The Curie–Weiss temperature is much rougher than an ordering temperature, and can have the wrong sign where couplings compete.", "A coupling's neighbours are the number of such pairs that an atom of its first site has, on average.", "The remaining notes are on the crystal's structure and ground state.", "A real form can lie above another if it is made at high pressure or temperature. DFT can also misrank two forms, as r²SCAN puts rutile above anatase, and hcp Co above bcc.", "Without a U, r²SCAN can turn an insulating sulfide or selenide with moments into a metal, as r²SCAN did GaV₄S₈ in our tests, though most such metals had no gap in HSE06 either."], "caution": "Some of these results are doubtful; see the notes after them.", "values": {"neel_temperature_K": 199, "mean_field_temperature_K": 332, "curie_weiss_temperature_K": -360, "model_keeps_the_order": true, "magnon_bandwidth_meV": 349, "fastest_magnon_speed_km_per_s": 160, "mean_spins_with_what_they_induce_μB": {"Ni": 0.63}, "chief_couplings": [{"pair": "Ni–Ni", "distance_Å": 2.51, "neighbours": 2, "spins": "parallel", "J_meV": 3.0}, {"pair": "Ni–Ni", "distance_Å": 3.15, "neighbours": 2, "spins": "opposed", "J_meV": -13.2}, {"pair": "Ni–Ni", "distance_Å": 3.73, "neighbours": 4, "spins": "opposed", "J_meV": -2.6}, {"pair": "Ni–Ni", "distance_Å": 4.03, "neighbours": 4, "spins": "opposed", "J_meV": -12.2}, {"pair": "Ni–Ni", "distance_Å": 4.15, "neighbours": 4, "spins": "parallel", "J_meV": -1.8}, {"pair": "Ni–Ni", "distance_Å": 6.31, "neighbours": 2, "spins": "parallel", "J_meV": 2.0}, {"pair": "Ni–Ni", "distance_Å": 6.79, "neighbours": 4, "spins": "parallel", "J_meV": -2.0}]}, "measured": ["Measurements find no magnetic order (quoted by Iram et al., Nanomaterials, 2021).", "Measured on NiS (phase not stated): Curie-Weiss temperature -3000 K.", "Measured on NiS (β, NiAs type, P63/mmc): Curie-Weiss temperature -3000 K (powder, approximate, fit 300-750 K, magnetic susceptibility).", "Measured on NiS (P63/mmc): Néel temperature 264 K (first-order, coincides with semiconductor-metal transition, sensitive to stoichiometry).", "Measured on NiS (phase not stated): Néel temperature 264 K.", "Measured on NiS (NiAs type, P63/mmc): Néel temperature 260 K (first-order transition)."], "structure": {"cell": {"a": 9.562, "c": 3.153}, "sites": [["Ni", "9b", 0.0874, 0.9126, 0], ["S", "9b", 0.2213, 0.7787, 0.1419]], "relaxed_in": "r²SCAN", "starting_structure": "a measured one from the Crystallography Open Database"}, "ground_state": {"method": "r²SCAN", "program": "dft", "energy_above_hull_meV_per_atom": 32, "magnetic_order": "antiferromagnetic"}, "notes_on_the_results": {"notes": ["The state that began with all its spins parallel has lost its moments, and lies 4.7 meV per spin above this order in r²SCAN, which is far less than parallel spins do in the model. So its spins don't follow the model, and none of these values can be relied on.", "In this calculation it is a metal.", "All of one atom's couplings add up to: Ni +85.9 meV. In such a sum each counts as positive where it favours this order. The model fades them out between 12 and 24 Å, and each sum is of the faded ones, though the chief couplings are given whole. In the model, parallel spins lie 90 meV per spin above this order, with the structure held.", "In the model this order is stable against every small turn, so no spiral, canting or other order lies lower.", "Moments this small change their size as they turn, which the model leaves out, so the temperatures may be wrong by a factor of two or more. Couplings that oppose this order cancel 35% of those that favour it. The Monte Carlo's figure is sensitive to errors in that share.", "The magnons are from linear spin-wave theory without anisotropy. The long waves' speed in the slowest direction couldn't be settled. The higher magnons would be broadened by the electrons' spin flips. The model holds these small moments at a fixed size, so its magnons may be far off.", "The response is on a k-mesh of 729 points, with a smearing of 0.1 eV.", "A metal's distant couplings converge slowly. In our test on 142 metals of up to 16 atoms, by the force theorem, a k-mesh 1.5 times as fine, with the couplings faded out by 36 Å, changed the mean-field temperature by a median 1%. It changed those stiffnesses and magnon speeds that we would give as values by a median 3%, and one in ten by over 14%, and it reversed the order's stability against small turns in 9 of the metals.", "The remaining notes are on the crystal's structure and ground state.", "The crystal lies 32 meV per atom above another structure of this formula, a measured one (COD 9009240) in space group P6_3/mmc.", "DFT often gives a metal weak moments that the real one lacks, so this one's may not be real."]}, "run_times": {"this_property": ["r²SCAN single point (12 atoms, 5×5×5 k-mesh, spin-polarised, light settings): 13 s on 4 vCPUs (AMD EPYC).", "r²SCAN single point with exchange couplings (12 atoms, 9×9×9 k-mesh, spin-polarised): 14 min on 16 vCPUs (Intel Xeon).", "UppASD, classical Heisenberg Monte Carlo temperature scan with the model's ground state and spin waves (6 spins and 6,216 couplings per cell, supercells of some thousands of spins): 8.6 min on 4 vCPUs (AMD EPYC).", "Together these used 4.3 vCPU-hours."]}}